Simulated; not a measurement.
{"formula": "K4HgPu3O12", "space_group": "Im-3m", "property": "refractive index and optical absorption", "method": {"name": "r²SCAN by independent particles, moved to HSE06's gap, without excitons, local fields, phonons or spin–orbit coupling", "program": "dft"}, "notes": ["The remaining notes are on the crystal's structure and ground state.", "A partly filled 5f shell has several states in r²SCAN, and a calculation can end in one that is up to 0.1 eV per atom above the lowest, with another gap and another ranking of the magnetic orders.", "r²SCAN puts the filled 5f levels of plutonium too high and the empty ones too low, so the real gap may be much wider than r²SCAN's, as it was by 1.5 to 2 eV in our tests of three dioxides.", "r²SCAN can choose the wrong magnetic order, or give one to a crystal that really has none."], "caution": "Some of these results are doubtful; see the notes after them.", "structure": {"cell": {"a": 8.513}, "sites": [["K", "8c", 0.25, 0.25, 0.25], ["Hg", "2a", 0, 0, 0], ["Pu", "6b", 0, 0.5, 0.5], ["O", "12d", 0.25, 0, 0.5], ["O", "12e", 0.275, 0, 0]], "relaxed_in": "r²SCAN", "starting_structure": "a calculated one from the Alexandria database"}, "values": {"refractive_index_at_589_nm": null, "onset_of_direct_absorption_at_1_per_μm_eV": null}, "ground_state": {"method": "r²SCAN", "program": "dft", "energy_above_hull_meV_per_atom": 35, "magnetic_order": "ferromagnetic", "kind_of_order_is_decided_in_this_method": false}, "notes_on_the_results": {"notes": ["The unshifted direct gap is under 0.15 eV. The dipoles grow as one over that gap, and a shift doesn't shrink them, so the absorption near the edge can be far too high. So none of the figures in these notes is given as a value.", "Optical spectrum by independent particles, in the DFT code with r²SCAN, without excitons, local fields, phonons or spin–orbit coupling. Every transition is moved up by 1.37 eV, which makes the least direct gap 1.46 eV, as in HSE06. That is also its band gap. The calculated cell is nearly 4 copies of a smaller one, whose bands it folds together, so the least direct gap here may be an indirect gap of that smaller cell.", "The transition across r²SCAN's least direct gap, at P in this cell's folded zone, is forbidden or nearly so: its Kane energy 2|p|²/m is under 0.01 eV. No transition at that point up to 3.0 eV higher has a mean Kane energy of 1 eV.", "Averaged over polarisations, absorption reaches 1 per μm (10⁴ cm⁻¹) at 1.93 eV, which is 0.47 eV above the band gap of 1.46 eV, and 10 per μm at 1.99 eV. At 589 nm (2.10 eV) it is 28 per μm. Direct absorption that is under 1 per μm, but can still matter in a thick piece, begins at the least direct gap of 1.46 eV.", "Up to 8 eV, the mean ε₂, smoothed by 0.1 eV, has peaks of 6.7 at 2.2 eV, 2.1 at 3.7 eV, 6.7 at 6.1 eV and 6.8 at 6.8 eV.", "With the ions held, the mean permittivity is 5.78 in the static limit, for a long-wave index of 2.40. At 589 nm the refractive index is 3.37. That photon's energy lies above the direct gap, so the index there is the real part of a complex one, and can change fast with the wavelength. The index doesn't rise from 656 nm to 486, where it is 3.13 and 2.11, so it has no Abbe number.", "Sunlight (AM1.5G) offers 30.4 mA/cm² above the band gap of 1.46 eV, of which a film 500 nm thick on a mirror, with no reflection at its front, absorbs 15.7. With only the radiative loss of a perfect absorber with that gap, the film's efficiency would be 16.5%.", "The shift exceeds the gap that it corrects, so the strength of the absorption near the edge is uncertain. In a magnet one shift for all transitions is crude, and those within an ion's own shell, which colour many such crystals, are missing. With Pu, spin–orbit coupling could lower the edge by anything from almost nothing to about 1.2 eV, and no value from this spectrum is corrected for that. If p, d or f levels of Hg and Pu form a band edge, spin–orbit coupling mixes them, which can brighten a weak or forbidden transition, though not one that parity forbids. r²SCAN misplaces the f levels of Pu, so the transitions from or to them are unreliable.", "The remaining notes are on the crystal's structure and ground state.", "The ground state's moments on plutonium are the spins alone, without the orbital moments that spin–orbit coupling brings. The real moments on plutonium, and their order, may be quite different, or they may vanish.", "The magnetic order is undecided, since the lowest states are too close to rank with confidence.", "The gap depends on the order: in r²SCAN and on the same k-points, another state, with opposed spins and no net moment, has a gap of 0.59 eV."], "on_the_method": {"known_error": "Our tests don't cover a spectrum that fails its checks."}}, "run_times": {"this_property": ["HSE06 single point with band energies, 2 runs (20 atoms, 3×3×3 k-mesh, bands at 3 k-points, spin-polarised): 2.4 to 3.2 min each on 16 vCPUs (Intel Xeon).", "PBEsol+U single point, 2 runs (20 atoms, 2×2×2 k-mesh, spin-polarised): 12 s each on 4 vCPUs (Intel Xeon).", "PBEsol+U search for the lowest filling of the orbitals (20 atoms, 2×2×2 k-mesh, spin-polarised, light settings): 3.0 min on 4 vCPUs (Intel Xeon).", "r²SCAN single point with independent-particle optics, 2 runs (20 atoms, 108 k-points, spin-polarised): 79 s (1 k-point for the optics, 60 empty bands) and 15 min (101 empty bands, k·p interpolation between the k-points) on 4 vCPUs (Intel Xeon).", "Together these used 2.8 vCPU-hours."]}}